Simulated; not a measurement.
{"formula": "Zr2Cu4GaAl", "space_group": "P-3m1", "property": "relaxed structure and formation energy", "method": {"name": "r²SCAN", "program": "dft", "known_error": "On alloys and other crystals with few anions or none in our tests, it missed measured formation enthalpies by 0.05 eV per atom and volumes by 1.5% on average. Its competing phases and elements may have used any of our builds. Put on one zero, their energies agreed within 0.13 meV per atom in nine of ten, but about one magnetic run in fifty ended in another state."}, "notes": ["A learned potential took the relaxation's first steps, and DFT finished it. No distortion of lower symmetry was looked for, except any that an order of spins or orbitals brings, so the crystal may be unstable against one.", "The hull is built from a list of measured and predicted phases of these elements, in the same method. Most of those were relaxed by a learned potential and then loosely by DFT, which in a few left the potential's cell as it was.", "In our tests the cohesive energies of 22 transition metals missed by 0.4 eV per atom on average, and a compound carries its elements' errors in proportion.", "The states at the Fermi level are averaged over about 0.1 eV.", "A label such as Cu1 counts that element's sites, in the structure's order.", "Our list of phases has no other structure of this formula, so none was compared."], "structure": {"cell": {"a": 4.187, "c": 8.002}, "sites": [["Zr", "2d", "1/3", "2/3", 0.2483], ["Cu", "2d", "1/3", "2/3", 0.587], ["Cu", "2d", "1/3", "2/3", 0.9082], ["Ga", "1a", 0, 0, 0], ["Al", "1b", 0, 0, 0.5]], "relaxed_in": "r²SCAN", "before_relaxation": {"source": "a calculated one from the Open Quantum Materials Database", "space_group": "P-3m1", "cell": {"a": 4.214, "c": 8.075}, "sites": [["Zr", "2d", "1/3", "2/3", 0.2489], ["Cu", "2d", "1/3", "2/3", 0.5879], ["Cu", "2d", "1/3", "2/3", 0.9082], ["Ga", "1a", 0, 0, 0], ["Al", "1b", 0, 0, 0.5]]}}, "values": {"formation_energy_eV_per_atom": -0.381, "energy_above_hull_meV_per_atom": 28, "cohesive_energy_eV_per_atom": 4.55, "band_gap_eV": 0.0, "states_at_fermi_level_per_eV_per_atom": 0.38, "unenhanced_sommerfeld_coefficient_mJ_per_K2_per_mol_of_atoms": 0.9, "density_g_per_cm3": 7.29, "volume_Å3_per_atom": 15.19, "magnetic_order": "none", "dimensions_of_bonding": 3, "is_polar": false, "nearest_neighbours_Å": {"Cu–Al": 2.52, "Cu–Ga": 2.53, "Zr–Cu": 2.71}, "neighbours": {"Zr": "8 Cu (1 at 2.71, 4 at 2.72 and 3 at 2.75 Å), 3 Ga at 3.13 Å and 3 Al at 3.15 Å", "Cu1": "3 Al at 2.52 Å, 4 Cu (1 at 2.57 and 3 at 2.79 Å) and 4 Zr (1 at 2.71 and 3 at 2.75 Å)", "Cu2": "3 Ga at 2.53 Å, 4 Cu (1 at 2.57 and 3 at 2.83 Å) and 4 Zr at 2.72 Å", "Ga": "6 Cu at 2.53 Å and 6 Zr at 3.13 Å", "Al": "6 Cu at 2.52 Å and 6 Zr at 3.15 Å"}, "lowest_mixture_of_other_formulas": [{"formula": "Zr6Cu16Al7", "space_group": "Fm-3m", "share_of_atoms": 0.518, "formation_energy_eV_per_atom": -0.39, "structure_is_from": "the Materials Project"}, {"formula": "ZrCuGa", "space_group": "P-6m2", "share_of_atoms": 0.335, "formation_energy_eV_per_atom": -0.512, "structure_is_by_analogy": true}, {"formula": "Zr14Cu51", "space_group": "P-6", "share_of_atoms": 0.092, "formation_energy_eV_per_atom": -0.176, "structure_is_from": "the Materials Project"}, {"formula": "Zr6Cu16Ga7", "space_group": "Fm-3m", "share_of_atoms": 0.056, "formation_energy_eV_per_atom": -0.352, "structure_is_by_analogy": true}], "energy_above_that_mixture_meV_per_atom": 28}, "notes_on_the_results": {"notes": ["The formation energy is relative to ω-Zr (lower in r²SCAN than its usual form), fcc Cu, α-Ga and fcc Al.", "No lower state came from starting with parallel or opposed spins."]}, "run_times": {"relaxation_and_ground_state": ["The learned potential PET-MAD, first guess at the structure, which DFT may not use (8 atoms): 12 s on 4 vCPUs (AMD EPYC).", "r²SCAN single point, 9 runs (8 atoms): from 8 s (450 k-points, light settings) to 15 s (882 k-points) on 4 vCPUs (AMD EPYC), summing to 1.9 min.", "r²SCAN single point, 4 runs (16 atoms, spin-polarised, light settings): from 14 s (225 k-points) to 26 s (250 k-points) on 16 vCPUs (AMD EPYC), summing to 81 s.", "r²SCAN relaxation, 2 runs (8 atoms): 9 s (405 k-points, 5 steps) and 11 s (882 k-points, 4 steps) on 16 vCPUs (AMD EPYC).", "r²SCAN single point with band energies (8 atoms, 450 k-points, bands at 212 k-points): 8 s on 16 vCPUs (AMD EPYC).", "Together these used 37 vCPU-minutes."]}}